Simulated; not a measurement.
{"material": "amorphous SiO₂/largely crystalline HfO₂ with an oxide layer of 75% Gd and 25% Ca", "family": "dipole layers between amorphous silica and largely crystalline hafnia", "design": {"dopant": "Gd", "codopant": "Ca", "share": 25}, "added_cations_1e14_per_cm2": {"Ca": 1.81, "Gd": 5.44}, "method": "Learned potentials made this structure. NEP89 quenched the two films, and PET-MAD relaxed them, and then, with every mass set to 25 u, melted the middle of the stack at 5000 K, held it at 3200 K for 4.5 ps, cooled it to 1400 K in 9 ps and then to 100 K, and relaxed it. r²SCAN in VASP at 420 eV (PAW, Γ point, dipole correction) then relaxed it for up to 12 steps, towards 0.12 eV/Å. Atoms tagged 0 stayed where the potentials put them, and those tagged 2 moved as one body. A threshold shift is the vacuum step of a blank, which is the same stack with a layer of HfO₂, less this stack's. The learned potential is poor for open 4f shells, so it melted Y in place of Gd, and only the DFT relaxation tells the two apart. There Gd is trivalent, with its 4f electrons held in the core, so their levels are left out of the gap. Our DFT code has no PAW file of Eu, Gd or Yb with 4f in the core, so VASP calculated these cells. The undoped ones are our DFT code's.", "check_against_measurements": "This method missed its check: for six elements, differences between mean shifts were 0.32 V off, where 0.25 was allowed and predicting no change gives 0.44. That supports a large change's direction, and not its size. The other quantities are unchecked. No measured shift was compared for Ca. Measured with Gd alone, in other stacks: about −0.35 V from a cap of unknown dose, though +0.11 V without the gate's silicon overlayer (Caraveo-Frescas et al., Applied Physics Letters, 2012).", "limits": "There is no silicon channel, gate metal or fixed charge, and the layer was put at the interface by hand. The potentials have no explicit long-range electrostatics. PET-MAD's energies favour large dipoles more than r²SCAN's do, so it probably exaggerates differences between layers. The slab's free faces can set its gap. The melt's height is fixed by an assumed volume for each oxide, which the added thickness mostly repeats.", "note": "This is one small glass. Its step scatters from glass to glass by 0.6 to 1.2 V, depending on the layer, so only the mean of many is a prediction. A state's shares are of its weight inside VASP's PAW spheres, and another division would give other shares.", "zero_of_the_shifts": "The blank only adds HfO₂ to HfO₂, which should shift nothing, yet its vacuum step lies 0.26 ± 0.05 V from that of the stack with no layer, for an unknown cause. So the zero of these shifts is unsure by about that much, and those from the blank were mostly more negative than the measured ones.", "threshold_shift_of_all_cells_V": {"mean": -0.67, "standard_error": 0.079, "cells": 127, "mean_from_the_stack_with_no_layer": -0.409}, "r2SCAN": {"vacuum_step_hafnia_less_silica_eV": -0.975, "slab_gap_eV": 4.072, "highest_filled_state_shares": {"O": 0.94, "Si": 0.0, "Hf": 0.02, "Gd": 0.02, "Ca": 0.01}, "lowest_empty_state_shares": {"O": 0.14, "Si": 0.0, "Hf": 0.86, "Gd": 0.0, "Ca": 0.0}, "threshold_shift_V": -0.686, "largest_force_left_eV_per_angstrom": 0.234, "dopants": {"Ca": {"effective_coordination_number": 3.83, "oxygen_bond_angstrom": 2.275, "share_of_its_oxygens_on_Si": 0.89, "share_of_its_oxygens_on_Hf": 0.11}, "Gd": {"effective_coordination_number": 6.01, "oxygen_bond_angstrom": 2.334, "share_of_its_oxygens_on_Si": 0.55, "share_of_its_oxygens_on_Hf": 0.55}}, "Si_O_Si_bridges": 39, "oxygens_on_one_Si": 18, "O_O_bonds": 0}, "structure_from_the_learned_potentials": {"cell_angstrom": [10.5, 10.5, 29.0], "elements": "O O O O O O Si O O O O Si O Si O O O O O O Si Si O O O Si O O Si Si O O Si O O O Si Si O O O Si O Si O Si O O O O O Si Si Si O O Si Si O Si O Si O Si O O O Si O O O Si O Hf Hf O O Hf O Hf Hf O O Hf O O Hf O O O O O Hf Hf Hf O O O O O O Hf O Hf O O O Hf O Hf O Hf Hf Hf O O Hf O O O O O O Hf O O O O O O O O Hf O O O Hf Hf O O Hf Hf O O O O O Gd O O Gd Gd Ca Gd O O Gd O Ca Gd O O O", "tags": "0111001010010010101010111001010000101100101101000110011100100100110111011222112211222222211111112221222212221112211111212111122211211221212221111111111111111111111", "positions_angstrom": [[5.513, 0.102, 5.538], [9.376, 2.585, 12.511], [9.51, 6.54, 9.706], [5.921, 7.012, 10.524], [1.048, 9.253, 6.302], [4.401, 6.578, 8.426], [4.336, 3.508, 9.65], [0.268, 1.223, 5.497], [7.183, 1.916, 11.552], [9.171, 1.807, 7.483], [7.974, 6.078, 5.369], [1.903, 4.136, 12.862], [6.774, 4.021, 6.347], [9.333, 6.546, 8.11], [8.864, 0.09, 12.774], [2.059, 8.61, 8.615], [9.75, 1.077, 10.057], [5.366, 3.629, 8.429], [1.301, 5.356, 9.849], [2.837, 3.448, 8.988], [4.964, 7.728, 9.417], [8.251, 4.642, 6.147], [4.463, 4.811, 10.596], [5.531, 3.794, 14.828], [3.485, 3.803, 13.352], [6.03, 10.327, 8.552], [4.247, 4.987, 6.384], [6.122, 0.094, 10.14], [10.263, 1.562, 8.636], [2.128, 8.721, 10.21], [8.074, 7.434, 7.556], [4.642, 2.486, 6.13], [9.298, 1.867, 5.863], [9.106, 3.44, 5.425], [1.876, 10.232, 16.002], [2.879, 0.58, 6.037], [5.694, 1.215, 11.292], [3.846, 6.442, 16.552], [4.71, 0.629, 8.011], [7.489, 8.835, 5.442], [0.916, 3.571, 13.989], [4.408, 0.924, 6.421], [1.088, 7.672, 10.967], [2.036, 9.955, 14.409], [7.22, 0.104, 7.498], [4.635, 4.811, 14.035], [5.75, 8.758, 8.315], [9.016, 5.047, 7.537], [2.831, 7.26, 6.481], [1.627, 3.208, 11.423], [1.869, 10.142, 10.836], [1.318, 0.357, 6.417], [1.547, 7.996, 7.208], [1.532, 3.776, 9.865], [5.109, 7.33, 17.033], [9.916, 5.274, 11.794], [7.268, 7.373, 6.122], [4.265, 6.544, 6.804], [5.116, 0.864, 12.716], [5.257, 3.793, 6.816], [1.049, 0.831, 7.954], [5.755, 5.552, 11.262], [5.643, 7.14, 6.162], [7.098, 10.354, 5.887], [4.69, 2.224, 10.522], [3.731, 8.252, 10.425], [0.276, 7.023, 7.49], [8.145, 1.542, 12.844], [3.97, 5.95, 14.99], [0.22, 3.137, 9.123], [8.124, 0.929, 5.225], [0.293, 6.227, 10.802], [3.629, 2.365, 18.767], [0.511, 1.883, 23.344], [0.512, 7.138, 23.343], [5.764, 3.036, 23.766], [2.218, 10.377, 19.989], [7.38, 0.913, 16.003], [9.266, 8.288, 23.767], [9.263, 9.723, 22.239], [0.331, 0.767, 19.618], [9.245, 2.11, 19.77], [2.257, 8.286, 23.769], [7.512, 7.139, 23.348], [7.511, 0.634, 21.758], [4.011, 0.634, 21.756], [2.262, 4.472, 22.246], [5.762, 8.287, 23.775], [9.262, 5.845, 23.716], [7.424, 10.006, 17.887], [5.699, 4.652, 20.06], [9.484, 0.516, 15.658], [9.214, 8.734, 17.879], [5.891, 8.61, 18.381], [7.6, 0.844, 19.559], [0.054, 7.611, 18.763], [7.515, 3.36, 21.951], [4.012, 5.885, 21.761], [0.515, 5.876, 21.763], [7.547, 4.603, 18.068], [0.514, 3.351, 21.954], [4.011, 7.136, 23.347], [5.759, 0.596, 23.713], [2.261, 9.721, 22.238], [0.569, 4.795, 18.093], [0.512, 8.6, 21.944], [2.265, 5.843, 23.717], [5.764, 4.476, 22.242], [2.451, 7.156, 16.708], [4.183, 0.655, 19.634], [9.194, 9.982, 20.098], [5.762, 9.724, 22.243], [9.266, 4.474, 22.245], [7.36, 5.845, 19.622], [7.295, 9.692, 15.054], [2.7, 2.914, 16.187], [2.291, 3.58, 17.968], [5.89, 9.891, 20.116], [2.26, 3.033, 23.774], [7.742, 7.502, 18.571], [4.012, 3.359, 21.957], [7.773, 2.037, 17.75], [2.351, 4.621, 20.066], [3.998, 5.959, 19.703], [0.791, 2.213, 18.186], [9.261, 0.593, 23.711], [4.013, 8.607, 21.958], [0.511, 0.627, 21.759], [5.506, 1.524, 16.333], [4.175, 9.739, 18.201], [7.511, 5.886, 21.763], [9.273, 5.03, 20.041], [9.21, 9.429, 14.597], [9.262, 3.035, 23.771], [5.76, 5.845, 23.716], [5.582, 7.185, 19.771], [7.512, 1.89, 23.34], [0.714, 6.026, 19.644], [7.511, 8.608, 21.956], [2.261, 0.591, 23.71], [4.011, 1.886, 23.342], [9.316, 3.514, 18.134], [2.487, 7.212, 19.569], [9.495, 8.119, 16.052], [5.897, 1.865, 19.621], [9.652, 3.349, 16.196], [2.061, 1.043, 13.837], [2.082, 8.904, 17.876], [3.908, 5.122, 17.684], [1.893, 5.688, 12.522], [0.814, 1.882, 15.703], [5.736, 3.177, 17.872], [9.336, 4.248, 14.17], [0.502, 0.74, 12.013], [3.289, 9.102, 14.001], [0.193, 10.118, 18.034], [4.269, 1.859, 14.522], [5.24, 5.789, 12.826], [3.324, 7.364, 12.811], [8.81, 3.652, 10.698], [7.083, 4.711, 11.188], [0.612, 9.486, 13.676], [7.548, 1.982, 14.265]]}, "structure_after_r2SCAN": {"cell_angstrom": [10.5, 10.5, 29.0], "elements": "O O O O O O Si O O O O Si O Si O O O O O O Si Si O O O Si O O Si Si O O Si O O O Si Si O O O Si O Si O Si O O O O O Si Si Si O O Si Si O Si O Si O Si O O O Si O O O Si O Hf Hf O O Hf O Hf Hf O O Hf O O Hf O O O O O Hf Hf Hf O O O O O O Hf O Hf O O O Hf O Hf O Hf Hf Hf O O Hf O O O O O O Hf O O O O O O O O Hf O O O Hf Hf O O Hf Hf O O O O O Gd O O Gd Gd Ca Gd O O Gd O Ca Gd O O O", "tags": "0111001010010010101010111001010000101100101101000110011100100100110111011222112211222222211111112221222212221112211111212111122211211221212221111111111111111111111", "positions_angstrom": [[5.513, 0.102, 5.538], [9.365, 2.726, 12.56], [9.499, 6.572, 9.702], [5.866, 7.044, 10.558], [1.048, 9.253, 6.302], [4.401, 6.578, 8.426], [4.336, 3.499, 9.644], [0.268, 1.223, 5.497], [7.219, 2.003, 11.479], [9.171, 1.807, 7.483], [7.974, 6.078, 5.369], [2.123, 4.137, 12.796], [6.774, 4.021, 6.347], [9.333, 6.546, 8.11], [8.896, 0.201, 12.69], [2.059, 8.61, 8.615], [9.712, 1.156, 10.062], [5.366, 3.629, 8.429], [1.267, 5.376, 9.817], [2.837, 3.448, 8.988], [4.95, 7.746, 9.406], [8.251, 4.642, 6.147], [4.461, 4.812, 10.584], [5.59, 3.847, 15.02], [3.698, 3.753, 13.285], [6.03, 10.327, 8.552], [4.247, 4.987, 6.384], [6.19, 0.112, 10.118], [10.263, 1.562, 8.636], [2.135, 8.766, 10.203], [8.074, 7.434, 7.556], [4.642, 2.486, 6.13], [9.298, 1.867, 5.863], [9.106, 3.44, 5.425], [2.104, 10.35, 15.801], [2.879, 0.58, 6.037], [5.756, 1.236, 11.247], [3.963, 6.58, 16.344], [4.71, 0.629, 8.011], [7.489, 8.835, 5.442], [1.111, 3.582, 13.896], [4.408, 0.924, 6.421], [1.105, 7.7, 10.944], [2.144, 10.013, 14.215], [7.22, 0.104, 7.498], [4.796, 4.775, 14.024], [5.75, 8.758, 8.315], [9.016, 5.047, 7.537], [2.831, 7.26, 6.481], [1.693, 3.238, 11.377], [1.849, 10.202, 10.763], [1.318, 0.357, 6.417], [1.547, 7.996, 7.208], [1.541, 3.805, 9.831], [5.221, 7.483, 16.816], [9.984, 5.382, 11.824], [7.268, 7.373, 6.122], [4.265, 6.544, 6.804], [5.215, 0.813, 12.658], [5.257, 3.793, 6.816], [1.049, 0.831, 7.954], [5.814, 5.518, 11.162], [5.643, 7.14, 6.162], [7.098, 10.354, 5.887], [4.696, 2.212, 10.506], [3.739, 8.312, 10.401], [0.276, 7.023, 7.49], [8.149, 1.639, 12.806], [4.117, 6.033, 14.801], [0.257, 3.138, 9.077], [8.124, 0.929, 5.225], [0.287, 6.296, 10.754], [3.747, 2.538, 18.582], [0.681, 2.063, 23.067], [0.682, 7.318, 23.065], [5.934, 3.216, 23.489], [2.368, 10.546, 19.742], [7.468, 0.928, 15.891], [9.436, 8.467, 23.49], [9.433, 9.903, 21.961], [0.481, 0.933, 19.37], [9.382, 2.266, 19.54], [2.427, 8.465, 23.491], [7.681, 7.319, 23.07], [7.681, 0.814, 21.481], [4.181, 0.813, 21.479], [2.432, 4.652, 21.968], [5.932, 8.467, 23.498], [9.432, 6.025, 23.439], [7.587, 10.15, 17.697], [5.863, 4.826, 19.805], [9.534, 0.595, 15.461], [9.373, 8.908, 17.72], [6.038, 8.759, 18.146], [7.736, 1.028, 19.322], [0.227, 7.815, 18.597], [7.685, 3.54, 21.674], [4.182, 6.065, 21.483], [0.685, 6.056, 21.486], [7.71, 4.78, 17.817], [0.683, 3.53, 21.676], [4.181, 7.316, 23.07], [5.929, 0.776, 23.435], [2.431, 9.901, 21.96], [0.72, 4.97, 17.84], [0.682, 8.78, 21.667], [2.435, 6.023, 23.44], [5.933, 4.656, 21.964], [2.558, 7.285, 16.444], [4.346, 0.828, 19.373], [9.359, 10.142, 19.83], [5.931, 9.904, 21.966], [9.436, 4.654, 21.968], [7.517, 6.008, 19.36], [7.382, 9.693, 14.954], [2.854, 2.997, 16.034], [2.425, 3.734, 17.769], [6.056, 10.05, 19.861], [2.43, 3.212, 23.497], [7.891, 7.668, 18.339], [4.182, 3.539, 21.679], [7.926, 2.192, 17.51], [2.502, 4.786, 19.815], [4.173, 6.102, 19.453], [0.918, 2.403, 18.0], [9.431, 0.773, 23.434], [4.183, 8.787, 21.681], [0.681, 0.806, 21.482], [5.594, 1.456, 16.297], [4.338, 9.877, 17.984], [7.681, 6.066, 21.486], [9.432, 5.19, 19.781], [9.269, 9.487, 14.438], [9.432, 3.215, 23.494], [5.93, 6.025, 23.438], [5.731, 7.341, 19.514], [7.682, 2.07, 23.063], [0.876, 6.186, 19.384], [7.681, 8.787, 21.679], [2.43, 0.771, 23.432], [4.181, 2.066, 23.064], [9.453, 3.675, 17.925], [2.657, 7.334, 19.309], [9.666, 8.244, 15.915], [6.041, 2.017, 19.332], [9.788, 3.491, 16.008], [2.19, 1.102, 13.657], [2.233, 9.04, 17.68], [4.028, 5.273, 17.462], [2.142, 5.685, 12.477], [0.912, 1.946, 15.587], [5.849, 3.376, 17.514], [9.674, 4.555, 14.054], [0.565, 0.881, 11.982], [3.367, 9.143, 13.762], [0.337, 10.333, 17.758], [4.366, 1.762, 14.487], [5.521, 5.623, 12.786], [3.623, 7.332, 12.725], [8.887, 3.66, 10.634], [7.131, 4.741, 10.816], [0.678, 9.584, 13.559], [7.409, 1.986, 14.175]]}, "run_times": ["melt and quench of 2 cells with the learned potential PET-MAD, 64 runs (163 atoms): 2,271 to 5,568 s each on 4 vCPUs (AMD EPYC, Intel Xeon).", "r²SCAN relaxation in VASP, 127 runs (163 atoms): 936 to 10,244 s each on 16 vCPUs (AMD EPYC, Intel Xeon).", "HSE06 single point in VASP, 4 runs (163 atoms): 1,462 to 2,427 s each on 16 vCPUs (AMD EPYC, Intel Xeon)."]}